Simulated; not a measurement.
{"property": "XPS core-level shifts at a defect", "host": "α-quartz SiO₂", "formula": "SiO2", "space_group": "P3_221", "defect": "Ge on a site of Si next to an interstitial Na", "symbol": "Ge_Si–Na_i(+1)", "charge": 1, "series": ["Core-level shifts of Ge in α-quartz SiO₂", "Core-level shifts of Na in α-quartz SiO₂", "Core-level shifts of the host's atoms around a guest on a site of Si next to an interstitial Na in α-quartz SiO₂"], "method": "Every value is calculated by DFT, and not measured, in the plane-wave PAW program VASP 6.6.1. The cell has 144 sites, on a lattice from r²SCAN in our DFT code, with one mean-value k-point, a cutoff of 410 eV, a finer grid for the density than usual and the PAW files Ge_d_GW, Na_pv, O and Si_GW. The start is the lowest state of this charge in an earlier search of many sites, shapes and spins, in r²SCAN and HSE06. Its relaxation is in the meta-GGA r²SCAN, as a closed shell. That state's bonds, charges and core levels are used to choose at most three atoms, within 5.5 Å of the defect. On that structure, r²SCAN, the screened hybrid HSE06 and the GGA PBEsol give each one's binding energy as the difference of two total energies (ΔSCF), without and with a whole core hole. Its electron leaves the cell, the valence electrons relax, and the atoms and the other core electrons are held. The hole has no spin, and there is no spin–orbit coupling. Such an energy holds a constant of the PAW file, so only its shift is given, from a reference in the same supercell. Our own code aligns each cell with the perfect one by its far atoms' core levels, and takes out the potential of a charged defect's images, as Kumagai and Oba's point charges (Phys. Rev. B 89, 195205) in the crystal's calculated static permittivity. Bader charges are from critic2, with the smooth valence density summed in the whole density's basins, so they can differ from all-electron ones. The warm-ups start from neutral atoms' density, which in a charged cell draws a harmless warning from VASP's mixer (BRMIX).", "definitions": "A positive shift is to a higher binding energy. It's that between two peaks of one sample, with one Fermi level, in the limit of few defects. A defect that moves the Fermi level also moves all the peaks together, which isn't counted. A charged defect's own potential is counted, with no screening by free carriers or by a nearby defect of the other sign. The initial-state part is from the Kohn–Sham core level in the ground state, and the screening part is the rest, which is negative where the electrons screen the hole better than at the reference. The final state is the one that an SCF with a closed shell reached, and there are no satellites, widths or intensities. Few atoms lie beside a dilute defect, so a shift doesn't show that its peak could be seen. A small v is a vacancy.", "lab_check": "This method missed its lab check, whose mark was a mean miss of 25%. On 36 shifts of a host's atom with one or two known bonds changed, r²SCAN's mean miss was 0.63 eV, or 56% of the measured shifts' mean size (59% in HSE06 and 52% in PBEsol). Of the 34 that were measured at 0.3 eV or more, it gave 33 the right sign and 1 almost no shift, but it gave the smaller shift of Si–H in silicon the wrong sign. All are lines of O, C, Si, Ge or As, so no metal's line was checked, and none was measured at a lone defect in a bulk crystal. They are of the same bond at a surface, at an interface or in a film, where its strain, screening and charge differ. Our shift was too large in 13 of the 14 where our defect was charged (mostly O–H), and too small in 15 of the 22 where it was neutral. On 6 shifts between two forms of a guest, mostly in heavily doped or implanted samples, r²SCAN's mean miss was 2.55 eV (89%), with every sign right. Most of that miss is from two shifts in SiO₂ between forms of opposite charge, which it made about 2.5 times too large.", "known_error": "In our tests in r²SCAN, a cell about twice as large moved 35 shifts at 16 charged defects by a mean 0.02 eV (1.5% of their mean size) and at most 0.08, and 12 shifts at 6 neutral ones by a mean 0.04 eV (6%) and at most 0.15, at a deep defect in silicon. A cutoff of 600 eV with harder PAW files for the light elements moved 20 shifts by a mean 0.01 eV (0.7%). Like atoms' core levels in the perfect cells differ by up to 0.04 eV, and mostly by under 0.01, so a shift of under 0.1 eV means little. Searching 61 defects again, with three times the random moves, found a lower state at 7 of their 183 stable charges (4%).", "lines": [{"line": "Ge 2p", "atom": "Ge1", "which": "the defect's own Ge", "neighbours_in_r²SCAN": "4 O at 1.73 to 1.76 Å", "Bader_charge_in_r²SCAN_e": 2.57, "against": "the line of Ge_Si(0) in the same crystal", "shift_eV": {"r²SCAN": 0.96, "HSE06": 0.97, "PBEsol": 0.94}, "agreement_between_methods": "The three methods agree on the sign. They span 0.03 eV, or 3% of their mean size.", "parts_in_r²SCAN_eV": {"initial_state": 0.98, "screening": -0.02}, "alignment_and_images_included_in_r²SCAN_eV": 0.77, "reference_sites_in_r²SCAN": [{"neighbours": "4 O at 1.73 to 1.74 Å", "Bader_charge_e": 2.58}]}, {"line": "Na 1s", "atom": "Na2", "which": "the defect's own Na", "neighbours_in_r²SCAN": "6 O at 2.18 to 2.50 Å and 2 Si at 2.79 to 2.82 Å", "Bader_charge_in_r²SCAN_e": 0.87, "against": "the line of Na_i(+1) in the same crystal", "shift_eV": {"r²SCAN": -0.09, "HSE06": -0.09, "PBEsol": -0.1}, "agreement_between_methods": "The three methods agree that it's within 0.1 eV of zero. They span 0.01 eV.", "parts_in_r²SCAN_eV": {"initial_state": -0.06, "screening": -0.03}, "alignment_and_images_included_in_r²SCAN_eV": -0.04, "reference_sites_in_r²SCAN": [{"neighbours": "6 O at 2.17 to 2.47 Å and 2 Si at 2.80 to 2.81 Å", "Bader_charge_e": 0.87}]}, {"line": "O 1s", "atom": "O6", "which": "the O whose bonds the defect changes most, or one of several such, which is on or near a site of its own, 1.8 Å from the nearest part of the defect", "neighbours_in_r²SCAN": "1 Si at 1.64 Å, 1 Ge at 1.76 Å and 1 Na at 2.39 Å", "Bader_charge_in_r²SCAN_e": -1.48, "against": "the line of O in the perfect crystal", "shift_eV": {"r²SCAN": 1.0, "HSE06": 1.03, "PBEsol": 0.99}, "agreement_between_methods": "The three methods agree on the sign. They span 0.04 eV, or 4% of their mean size.", "parts_in_r²SCAN_eV": {"initial_state": 1.45, "screening": -0.45}, "alignment_and_images_included_in_r²SCAN_eV": 0.75, "reference_sites_in_r²SCAN": [{"neighbours": "2 Si at 1.61 to 1.62 Å", "Bader_charge_e": -1.63}]}], "structure_in_r²SCAN": {"shape": "One Ge lies on a 4-fold site of Si, with 4 O at 1.73 to 1.76 Å. One Na lies between the sites, with 6 O at 2.18 to 2.50 Å and 2 Si at 2.79 to 2.82 Å. Those two atoms are 3.34 Å apart.", "largest_force_eV_per_Å": 0.02, "triplet_above_the_closed_shell_at_this_structure_and_k_point_eV": 6.45, "nearest_and_most_shifted_atoms": {"columns": "atom, x, y and z (Å from the defect's middle), Bader charge (e), and initial-state shift (eV; Ge 2p, Na 1s, O 1s and Si 2p) from its own site in the perfect crystal, or for one of the defect's own atoms from its reference", "rows": ["Ge1 -0.536 -0.926 1.284 +2.57 +0.98", "Na2 0.537 0.926 -1.284 +0.87 -0.06", "O3 -1.532 -1.491 2.579 -1.44 +1.10", "O4 1.066 -0.605 1.874 -1.45 +1.04", "O5 -0.475 -2.081 -0.014 -1.46 +1.03", "O6 -1.045 0.548 0.464 -1.48 +1.45", "O7 2.352 -0.261 -1.105 -1.64 +1.30", "O8 -1.418 1.828 -1.726 -1.64 +1.25", "O9 2.109 2.025 0.109 -1.64 +1.21", "O10 0.747 2.684 -2.866 -1.64 +1.17", "O11 0.907 -0.610 -3.218 -1.64 +1.24", "Si12 -0.733 3.163 -2.363 +3.25 +0.96", "Si13 3.218 0.943 -0.417 +3.25 +1.03", "Si14 -2.243 1.104 -0.511 +3.25 +1.09", "Si15 2.059 -1.339 -2.304 +3.26 +1.09", "Si16 1.951 -1.228 3.096 +3.25 +0.66"]}, "references": {"Ge_Si(0)": "One Ge lies on a 4-fold site of Si, with 4 O at 1.73 to 1.74 Å.", "Na_i(+1)": "One Na lies between the sites, with 6 O at 2.17 to 2.47 Å and 2 Si at 2.80 to 2.81 Å."}, "primitive_cell_Å": ["4.9192 0.0000 0.0000", "-2.4596 4.2602 0.0000", "0.0000 0.0000 5.4160"], "supercell_matrix": [[-2, 1, 0], [-2, -3, 0], [2, 1, 2]], "nearest_image_Å": 13}, "run_times": ["r²SCAN relaxation in VASP, with core levels and a triplet's single point, 3 runs (144 to 145 atoms): 633 to 1,355 s each on 16 vCPUs (AMD EPYC).", "r²SCAN relaxation of the perfect cell in VASP, with core levels (144 atoms): 308 s on 16 vCPUs (AMD EPYC).", "r²SCAN single point in VASP, and its Bader charges in critic2, 4 runs (144 to 145 atoms): 343 to 487 s each on 16 vCPUs (AMD EPYC).", "r²SCAN single points without a core hole and with each, in VASP, from a semilocal warm-up, 4 runs (144 to 145 atoms): 286 to 941 s each on 16 vCPUs (AMD EPYC).", "HSE06 single point without a core hole, in VASP, from a semilocal warm-up, 4 runs (144 to 145 atoms): 564 to 655 s each on 16 vCPUs (AMD EPYC, Intel Xeon).", "HSE06 single point with a core hole, in VASP, from a semilocal warm-up, 6 runs (144 to 145 atoms): 591 to 1,155 s each on 16 vCPUs (AMD EPYC).", "PBEsol single points without a core hole and with each, in VASP, from a semilocal warm-up, 4 runs (144 to 145 atoms): 124 to 268 s each on 16 vCPUs (AMD EPYC).", "PBEsol single point without a core hole, in VASP, from a semilocal warm-up (144 atoms): 79 s on 16 vCPUs (Intel Xeon)."]}